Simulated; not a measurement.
{"formula": "GeSiF6", "space_group": "Fmmm", "property": "effective masses", "method": {"name": "r²SCAN+rVV10 without spin–orbit coupling or phonons, as the bare bands' conductivity masses, averaged over each edge's carriers at 300 K", "program": "The DFT code and BoltzTraP2 26.3.1", "known_error": "In our tests against HSE06 with spin–orbit coupling, r²SCAN's mean masses were 8% off for the electrons of 12 semiconductors and 13% off for the holes of nine, which were mostly too light."}, "notes": ["The layers lie in the ab plane.", "A carrier's mass is the harmonic mean over directions.", "The distance to the next band is the least at one k-point, among the states within 0.1 eV of the edge.", "Values are capped at 50 mₑ. A heavier mass is only rough, and the interpolation's noise can make it far too light.", "Coordinates of k are in the reciprocal axes of the conventional cell.", "The remaining notes are on the crystal's structure and ground state.", "The gap of a halide in r²SCAN+rVV10 is typically 25 to 35% too narrow, by our tests."], "structure": {"cell": {"a": 6.348, "b": 7.787, "c": 10.04}, "sites": [["Ge", "4a", 0, 0, 0], ["Si", "4b", 0, 0, 0.5], ["F", "8h", 0, 0.2804, 0], ["F", "16n", 0.1901, 0, 0.3825]], "relaxed_in": "r²SCAN+rVV10", "starting_structure": "a calculated one from the Alexandria database"}, "values": {"electron_mass_mₑ": 2.1, "electron_masses_by_direction_mₑ": {"along a": 0.97, "along c": 2.5, "along b": "over 50"}, "electron_mass_within_layers_mₑ": 1.9, "electron_density_of_states_mass_mₑ": 5.1, "effective_density_of_conduction_states_at_300_K_per_cm3": 2.9e+20, "conduction_bottom_at": "zone-boundary point k = (1, 0, 0)", "distance_to_the_next_conduction_band_eV": 1.63, "hole_mass_mₑ": 1.6, "hole_masses_by_direction_mₑ": {"along a": 0.56, "along b": 25, "along c": "over 50"}, "hole_mass_within_layers_mₑ": 1.1, "hole_density_of_states_mass_mₑ": 14, "effective_density_of_valence_states_at_300_K_per_cm3": 1.3e+21, "valence_top_at": "near k = (0.54, 0, 1)", "distance_to_the_next_valence_band_eV": 1.68}, "ground_state": {"method": "r²SCAN+rVV10", "program": "dft", "energy_above_hull_meV_per_atom": 121, "magnetic_order": "none"}, "notes_on_the_results": {"notes": ["Electrons, whose edge lies at the zone-boundary point k = (1, 0, 0): 0.97 mₑ along a, 2.52 along c and 62 along b, with a harmonic mean of 2.08. Within the layers the mass runs from 0.97 mₑ along a to 62 along b, with a harmonic mean of 1.91. Their density-of-states mass, with all bands and valleys, is 5.06 mₑ. At the edge's own wavevector, the next band lies 2.01 eV higher. Among the states within 0.1 eV of the edge, that vertical distance falls to about 1.63 eV.", "Holes, whose edge lies at a point near k = (0.54, 0, 1): 0.56 mₑ along a, 25.2 along b and 130 along c, with a harmonic mean of 1.64. Within the layers the mass runs from 0.56 mₑ along a to 25.2 along b, with a harmonic mean of 1.10. Their density-of-states mass, with all bands and valleys, is 13.9 mₑ. At the edge's own wavevector, the next band lies 1.84 eV lower. Among the states within 0.1 eV of the edge, that vertical distance falls to about 1.68 eV."]}, "run_times": {"this_property": ["r²SCAN+rVV10 single point with band energies, 2 runs (8 atoms, 72 k-points): 6 s (bands at 2 k-points) and 11 s (bands at 80 k-points) on 4 vCPUs (AMD EPYC).", "r²SCAN+rVV10 single point with band energies, 4 runs (8 atoms, 72 k-points): from 8 s (bands at 291 k-points) to 9 s (bands at 320 k-points) on 16 vCPUs (AMD EPYC), summing to 34 s.", "BoltzTraP2, band interpolation and Boltzmann transport (8 atoms, 2 bands, 594 irreducible k-points): 8 s on 4 vCPUs (AMD EPYC).", "Together these used 11 vCPU-minutes."]}}